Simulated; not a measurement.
{"material": "amorphous Ti₆₁Ta₂₈Nb₆Ba₅ oxide", "nominal_atomic_percent": {"Ba": 1.6, "Nb": 1.92, "O": 67.95, "Ta": 8.97, "Ti": 19.55}, "how_its_cells_were_made": "The learned potential PET-MAD-S 1.6 cooled 6 melts of about 99 atoms (starting temperature 3600 to 4200 K) at 80 to 93 K/ps, with its pressure corrected to DFT's, to 45% of their starting temperature, and then to 300 K in a few ps. VASP, in r²SCAN+rVV10 without spin, then relaxed each glass's atoms and volume at 0 K. Springs kept the hot anions from pairing. So fast a quench leaves more disorder than a real glass has, and the composition may really crystallise or unmix.", "cell": "Number 5 of 6. One cell's values scatter about the glass's.", "atoms_in_the_cell": {"Ba": 2, "Nb": 2, "O": 67, "Ta": 8, "Ti": 20}, "structure": {"method": "A learned potential's quench, last relaxed in r²SCAN+rVV10 by our DFT code.", "cubic_cell_side_angstrom": 10.817, "positions_angstrom": {"Ba": [[3.8, 1.6, 1.62], [7.21, 8.31, 9.65]], "Nb": [[9.2, 0.5, 4.85], [1.9, 0.71, 6.57]], "O": [[7.17, 4.3, 3.72], [0.04, 1.17, 5.19], [8.37, 6.03, 0.76], [2.33, 8.11, 3.59], [4.08, 1.37, 9.8], [5.15, 9.71, 0.09], [0.68, 8.5, 1.31], [5.91, 7.28, 0.79], [2.47, 7.93, 6.18], [10.3, 4.61, 10.08], [1.09, 3.34, 1.82], [4.04, 9.99, 2.71], [0.56, 1.4, 8.04], [3.46, 7.35, 1.07], [1.18, 0.76, 1.66], [7.35, 6.61, 4.74], [8.79, 8.76, 1.0], [7.28, 0.68, 0.49], [8.52, 6.7, 7.81], [7.92, 4.72, 9.16], [10.2, 4.25, 7.6], [1.94, 4.94, 5.87], [9.12, 10.47, 6.5], [9.1, 2.4, 10.38], [7.07, 10.81, 5.03], [5.86, 0.14, 8.38], [6.0, 6.39, 7.33], [3.19, 4.6, 0.37], [9.01, 2.06, 7.89], [6.99, 8.94, 7.06], [5.13, 5.17, 2.31], [4.55, 3.7, 7.79], [5.41, 5.36, 9.88], [6.42, 2.63, 8.95], [3.37, 6.05, 7.91], [3.25, 0.15, 7.68], [9.84, 6.72, 2.79], [9.92, 7.25, 9.96], [9.9, 0.23, 0.7], [2.57, 0.0, 4.92], [0.54, 6.87, 4.93], [9.49, 4.76, 5.16], [8.27, 2.28, 5.13], [0.47, 6.91, 7.75], [4.75, 9.23, 5.69], [4.98, 4.1, 4.88], [1.63, 4.06, 8.94], [5.24, 7.59, 3.3], [2.6, 10.14, 10.57], [9.38, 7.89, 5.76], [7.13, 3.96, 6.59], [9.35, 3.66, 1.76], [0.68, 9.88, 6.92], [5.36, 1.54, 6.26], [8.87, 1.44, 2.64], [2.51, 2.5, 6.64], [0.81, 6.04, 0.87], [9.29, 9.97, 3.49], [2.33, 5.67, 3.1], [4.36, 8.57, 8.49], [6.13, 2.01, 3.3], [6.68, 9.69, 2.36], [0.12, 9.9, 9.46], [6.94, 3.56, 0.93], [4.26, 6.44, 5.25], [0.68, 2.41, 10.47], [8.5, 10.63, 9.07]], "Ta": [[8.33, 10.39, 1.85], [5.69, 5.83, 4.01], [6.22, 2.74, 5.05], [10.47, 2.04, 1.3], [1.38, 4.32, 0.22], [2.7, 4.29, 7.43], [0.84, 10.1, 0.35], [6.2, 4.73, 8.35]], "Ti": [[6.03, 10.39, 6.35], [4.14, 7.45, 7.09], [0.56, 8.05, 6.42], [4.9, 1.77, 8.28], [8.44, 4.38, 0.16], [2.38, 6.34, 4.76], [8.91, 3.56, 6.4], [10.07, 0.02, 8.05], [9.97, 6.02, 8.67], [1.97, 7.12, 2.01], [3.48, 9.37, 4.3], [4.14, 10.16, 9.51], [5.25, 8.72, 1.82], [10.41, 2.89, 8.88], [4.7, 5.91, 0.71], [9.57, 6.45, 4.51], [7.64, 7.44, 6.43], [7.61, 3.04, 2.49], [7.67, 1.29, 9.66], [9.81, 7.21, 1.0]]}}, "density": {"method": "The volume that VASP's r²SCAN+rVV10 gave after the learned potential's quench.", "known_error": "It was 4% from the measured density (root mean square) in 45 oxide glasses and dense films.", "g_per_cm3": 5.17}, "thermal_conductivity": {"method": "Calculated by the harmonic theory of Allen and Feldman, in r²SCAN+rVV10 without spin, by our plane-wave PAW DFT code. That relaxed the cell's atoms again at its volume, to 0.003 eV/Å, and found its force constants by perturbation theory, at 500 eV and Γ. They were interpolated to 4×4×4 wavevectors, with the long-ranged forces of the Born charges. A mode's diffusivity sums its couplings to the others by the heat flux, and we gave that sum's delta function a Gaussian's standard deviation of 1.2 meV, which is four spacings of the lower half of the modes. The modes have Bose–Einstein statistics, and the structure is frozen at every temperature. Anharmonicity, the long free paths of sound waves, any electrons' heat and a film's interfaces are left out.", "known_error": "It usually reads low, and it failed its check on films. For about 55 bulk oxide glasses at room temperature, it gave a median 0.8 of the measured value, and 0.65 to 1.1 for eight in ten. About a quarter of those were measured as diffusivities, which we multiplied by our own heat capacities. For 19 oxide and nitride films the median was 0.8 too, but that range was 0.5 to 1.6, and it predicted the changes between one laboratory's films no better than assuming none. In–Zn and In–Ga–Zn oxides read 0.45 to 0.75, and no oxide of Hf or Zr could be checked. Other temperatures are nearly unchecked, and the cold values can be much lower still, as Si₃N₄'s was at 100 K.", "at_300_k_w_per_m_k": 0.867, "along_x_y_and_z_at_300_k_w_per_m_k": [0.855, 0.814, 0.931], "by_temperature_w_per_m_k": {"100 K": 0.434, "150 K": 0.6, "200 K": 0.719, "250 K": 0.805, "300 K": 0.867, "400 K": 0.947, "500 K": 0.993, "600 K": 1.02}}, "dielectric_response": {"method": "Perturbation theory in r²SCAN+rVV10 by our DFT code, on a shifted 2×2×2 mesh, with the ions' part from the harmonic modes at Γ. One soft mode can dominate that part in a cell.", "known_error": "These weren't themselves checked against measurements. In 356 oxide cells both constants were a median 2% above those of a method in VASP, whose static constant erred by about 25% against measured oxides. That one was 1.6 to 1.8 times too high for five of nine films with much La or Zr, and only 0.4 to 0.6 of the four highest measured constants, those of Nb₂O₅, SrTa₂O₆, LaLuO₃ and a bismuth borate.", "electronic_dielectric_constant": 4.85, "static_dielectric_constant": 29.0, "mean_born_charges_e": {"Ba": 2.94, "Nb": 6.46, "O": -2.57, "Ta": 6.3, "Ti": 5.13}}, "run_times": ["r²SCAN+rVV10 relaxation, perturbation theory with a field and Allen–Feldman sums in our DFT code (99 atoms): 619 s on 16 vCPUs (AMD EPYC)."]}